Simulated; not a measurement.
{"formula": "WMoO4", "space_group": "Cmmm", "property": "magnetic ground state among collinear orders", "method": {"name": "r²SCAN+U (U = 3 eV on W and 2.7 eV on Mo)", "program": "dft", "known_error": "On oxides and halides with a U in our tests, it told rightly whether a magnet has a net moment or is an antiferromagnet in 158 of 184, missed measured ordered moments by 0.3 μB on average, and gave an order to 10 of 11 that really have none."}, "notes": ["The moments are spins alone, and a site's is that within a sphere whose radius is about 0.4 of its atom's shortest bond. That holds only a third to three quarters of a 4d or 5d ion's spin.", "The values with spin–orbit coupling rest on a further run, with no atom moved and the spins started along c. All the others leave it out.", "The gap in r²SCAN+U may be too narrow, but a U on Mo or W can also open a gap in a crystal that is really a metal.", "The magnetic orders were compared without spin–orbit coupling, which is strong on W, and can change which is lowest."], "caution": "Some of these results are doubtful; see the notes after them.", "values": {"magnetic_order": "ferromagnetic", "kind_of_order_is_decided_in_this_method": true, "net_moment_μB_per_formula_unit": 4.0, "magnetisation_T": 0.66, "site_moments_μB": {"W": 0.55, "Mo": 1.74}, "with_spin_orbit": {"sizes_of_spin_moments_μB": {"W": 0.54, "Mo": 1.74}, "net_spin_moment_μB_per_formula_unit": 3.98}, "without_it_on_the_same_k_points": {"sizes_of_spin_moments_μB": {"W": 0.55, "Mo": 1.74}, "net_spin_moment_μB_per_formula_unit": 4.0}, "list_of_orders": [{"order": "parallel spins", "energy_meV_per_magnetic_atom": 0}, {"order": "spins opposed in half of the W–W pairs at 3.22 Å, 1/4 of the Mo–W pairs at 3.65 Å and none of the W–W pairs at 4.68 Å", "energy_meV_per_magnetic_atom": 10.3}, {"order": "spins opposed in none of the W–W pairs at 3.22 Å, half of the Mo–W pairs at 3.65 Å and half of the W–W pairs at 4.68 Å", "energy_meV_per_magnetic_atom": 23}, {"order": "spins opposed in all of the W–W pairs at 3.22 Å, half of the Mo–W pairs at 3.65 Å and half of the W–W pairs at 4.68 Å", "energy_meV_per_magnetic_atom": 26}, {"order": "Mo opposed to W (spins opposed in none of the W–W pairs at 3.22 Å, all of the Mo–W pairs at 3.65 Å and none of the W–W pairs at 4.68 Å) (0.4 μB on W)", "energy_meV_per_magnetic_atom": 59}]}, "structure": {"cell": {"a": 6.56, "b": 6.687, "c": 3.222}, "sites": [["W", "2a", 0, 0, 0], ["Mo", "2c", 0.5, 0, 0.5], ["O", "4g", 0.2915, 0, 0], ["O", "4j", 0, 0.1844, 0.5]], "relaxed_in": "r²SCAN+U (U = 3 eV on W and 2.7 eV on Mo)", "starting_structure": "a calculated one from the Alexandria database"}, "ground_state": {"method": "r²SCAN+U", "program": "dft", "energy_above_hull_meV_per_atom": 0}, "notes_on_the_results": {"notes": ["By their coarse meshes of k-points, the list's energies can be several meV off.", "This is the lowest state found from 13 collinear starts. The list's distances and energies, per W or Mo atom, are from rougher runs with fewer k-points, on the structure relaxed from parallel spins. With the two compared states relaxed and with the full k-points, the best other state of short period (spins opposed in all of the W–W pairs at 3.22 Å, half of Mo–W at 3.65 Å and none of W–W at 4.68 Å) lies 17.7 meV per W or Mo atom higher. An order that turns over less often, as with two layers up and two down, lies closer to parallel spins, at +6.7 meV per W or Mo atom with the full k-points, but isn't counted as the best other state. The list leaves out further states, from +26 up.", "The electrons with a U may settle in several states, and this is the lowest that a search found in this cell.", "A U works against bonds between atoms of Mo or W, and favours moments in their place: in our tests with r²SCAN, it removed the pairs of MoO₂'s measured structure, and took the real La₂Mo₂O₇ from 9 to 67 meV per atom above the hull. Here such atoms have moments and lie near enough to bond, so those moments, the structure and any gap may be false, and the crystal may seem more stable than it is."]}}